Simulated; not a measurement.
{"formula": "C8H11Cl3CuN4O3", "space_group": "P-1", "property": "Bader charges", "method": {"name": "r²SCAN+rVV10, with Bader's analysis of the density", "program": "our DFT code", "known_error": "In our tests on over 100 crystals, our DFT code's and VASP's mean charges of an element differed by 0.01 e in the median, and by about 0.3 e at most, in perchlorates, where our DFT code's match a calculation with all the electrons."}, "notes": ["Sites are numbered by element in the order of the structure's list, and are given only where an element's atoms differ by 0.05 e or more.", "A Bader charge is not an oxidation state: in a salt it's usually smaller, and in an alloy it also counts how the atoms share the space.", "Our own script averages the atoms' charges, and gives any maximum of the density on a bond between two like atoms of a non-metal or metalloid to those atoms.", "The remaining notes are on the crystal's structure and ground state.", "r²SCAN binds monovalent Cu in halides too weakly against divalent Cu and the metal, by 0.3 to 0.5 eV for each Cu atom in our tests against measurement. So it makes the real CuCl, CuBr and CuI unstable, and halides with less Cu too stable.", "Without a U, the gap in r²SCAN+rVV10 of a compound with moments on an open d shell can be several times too narrow.", "r²SCAN+rVV10 can choose the wrong magnetic order, or give one to a crystal that really has none."], "caution": "The crystal's structure or ground state is in some doubt; see the notes after the results.", "values": {"mean_charges_e": {"Cu": 1.03, "C": 0.77, "O": -1.24, "N": -1.31, "H": 0.34, "Cl": -0.65}, "charges_of_unlike_sites_e": {"C1": 1.94, "C2": 0.47, "C3": 0.49, "C4": 0.58, "C5": 0.05, "C6": 0.53, "C7": 1.98, "C8": 0.09, "N1": -1.31, "N2": -1.28, "N3": -1.35, "N4": -1.32, "H1": 0.61, "H2": 0.61, "H3": 0.5, "H4": 0.57, "H5": 0.22, "H6": 0.18, "H7": 0.18, "H8": 0.52, "H9": 0.13, "H10": 0.14, "H11": 0.12}, "mean_basin_volumes_Å3": {"Cu": 11.6, "C": 8.5, "O": 18.9, "N": 12.9, "H": 4.0, "Cl": 29.9}}, "structure": {"cell": {"a": 7.411, "b": 8.616, "c": 10.563, "alpha": 95.98, "beta": 100.21, "gamma": 101.67}, "sites": [["Cu", "2i", 0.0743, 0.4496, 0.3495], ["C", "2i", 0.1028, 0.1289, 0.3646], ["C", "2i", 0.3063, 0.032, 0.5262], ["C", "2i", 0.3124, 0.1415, 0.9306], ["C", "2i", 0.3299, 0.3083, 0.5263], ["C", "2i", 0.3981, 0.1852, 0.5798], ["C", "2i", 0.4114, 0.6808, 0.9489], ["C", "2i", 0.4303, 0.1066, 0.15], ["C", "2i", 0.4554, 0.274, 0.937], ["O", "2i", 0.0202, 0.8991, 0.7345], ["O", "2i", 0.0707, 0.7717, 0.0112], ["O", "2i", 0.4181, 0.0364, 0.2431], ["N", "2i", 0.163, 0.0067, 0.4236], ["N", "2i", 0.1871, 0.2821, 0.4259], ["N", "2i", 0.304, 0.0615, 0.0321], ["N", "2i", 0.4252, 0.7628, 0.8494], ["H", "2i", 0.0293, 0.2862, 0.061], ["H", "2i", 0.0487, 0.7208, 0.0869], ["H", "2i", 0.0998, 0.892, 0.3796], ["H", "2i", 0.1995, 0.9571, 0.025], ["H", "2i", 0.2028, 0.0928, 0.8449], ["H", "2i", 0.293, 0.5791, 0.9334], ["H", "2i", 0.3411, 0.9267, 0.5624], ["H", "2i", 0.333, 0.724, 0.761], ["H", "2i", 0.3903, 0.4324, 0.5679], ["H", "2i", 0.465, 0.3391, 0.8558], ["H", "2i", 0.5162, 0.2094, 0.6608], ["Cl", "2i", 0.0639, 0.3643, 0.7427], ["Cl", "2i", 0.1976, 0.6463, 0.5641], ["Cl", "2i", 0.2677, 0.4534, 0.2035]], "relaxed_in": "r²SCAN+rVV10", "starting_structure": "a measured one from the Crystallography Open Database"}, "ground_state": {"method": "r²SCAN+rVV10", "program": "our DFT code", "energy_above_hull_meV_per_atom": 175, "magnetic_order": "ferromagnetic", "kind_of_order_is_decided_in_this_method": false}, "notes_on_the_results": {"notes": ["The remaining notes are on the crystal's structure and ground state.", "The magnetic order is undecided, since the lowest states are too close to rank with confidence."]}, "run_times": {"this_property": ["Our DFT code, r²SCAN+rVV10 single point with Bader charges (60 atoms, 90 k-points, spin-polarised): 4.5 min on 16 vCPUs (Intel Xeon)."]}}